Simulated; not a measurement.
{"formula": "Ba2CaBiO6", "space_group": "Fm-3m", "property": "optical response and colour of a metal", "method": {"name": "r²SCAN", "program": "dft", "known_error": "In our tests on 21 metals, its reflectance near 633 nm missed the measured one by 4 percentage points in the median, but by 19 to 28 in copper, TiN and AuAl₂, and in an earlier test by 38 in VN."}, "notes": ["The spectrum is that of independent particles, without local fields or spin–orbit coupling. The free electrons' damping isn't calculated, but taken as 0.1 eV. The transitions between bands are smeared by 0.1 eV, and their lifetimes, which would smooth peaks and dips, are left out.", "A reflectance is a flat surface's at normal incidence, and the colour is that of its mirror reflection in daylight. They and ε are means over polarisations. The film is free-standing and has that mean ε, and the sunlight is AM1.5G. The sphere is far smaller than the wavelength, and a value for a range is a mean over photon energy.", "These are the figures of the magnetic order that is given, and can change much with that order. The plasma energy and colour can be far off if the moments are false.", "The lowest plasmon is taken as the first energy at which ε₁ rises through zero with an ε₂ under 2, or under 5 if that zero is sharp. The strongest peak of energy loss can lie far higher.", "The remaining notes are on the crystal's structure and ground state.", "r²SCAN can give a metal moments that are too large, or that the real one lacks, and can choose the wrong order."], "caution": "The crystal's structure or ground state is in some doubt; see the notes after the results.", "values": {"unscreened_plasma_energy_of_free_electrons_eV": 1.5, "lowest_plasmon_eV": 1.11, "interband_onset_eV": null, "width_of_clear_window_above_plasmon_eV": 2.85, "reflectance_percent": {"450 nm": 10, "550 nm": 8, "633 nm": 6, "650 nm": 6}, "permittivity_at_633_nm": {"ε1": 2.7, "ε2": 0.06}, "interband_ε2": {"0.5 eV": 7.0, "0.75 eV": 1.4, "1 eV": 0.56, "1.25 eV": 0.28, "1.5 eV": 0.5, "2 eV": 0.03, "3 eV": 0.01, "5 eV": 1.1}, "colour_CIELAB": {"L*": 34, "a*": -2, "b*": -8, "C*": 8}, "sunlight_absorbed_by_an_opaque_piece_percent": 83, "daylight_through_a_10_nm_film_percent": 98, "absorption_of_a_small_sphere_in_water_um2_per_um3": {"400 to 700 nm": 0.19, "700 to 1350 nm": 4.7}, "mean_interband_ε2_from_800_to_2500_nm": 1.2}, "structure": {"cell": {"a": 8.654}, "sites": [["Ba", "8c", 0.25, 0.25, 0.25], ["Ca", "4a", 0, 0, 0], ["Bi", "4b", 0.5, 0.5, 0.5], ["O", "24e", 0.26, 0, 0]], "relaxed_in": "r²SCAN", "starting_structure": "a calculated one from the Open Quantum Materials Database"}, "ground_state": {"method": "r²SCAN", "program": "dft", "energy_above_hull_meV_per_atom": 78, "magnetic_order": "ferromagnetic"}, "notes_on_the_results": {"notes": ["With the transitions between bands, the lowest plasmon lies at 1.11 eV, where the mean ε₁ rises through zero and ε₂, with the free electrons' part, is 0.45.", "Up to 8 eV, the mean ε₂ of the transitions between bands has local peaks of 0.50 at 1.4 eV, 2.6 at 4.4 eV and 7.8 at 7.2 eV. It is already over 1 at 0.3 eV, the lowest energy that is looked at, so no onset is given. But it falls under 1 higher up. Counting only energies below 5 eV, it stays there longest from 0.88 eV, and that stretch ends at 3.96 eV. It stays under 1 from the plasmon up to 3.96 eV, which is a clear window of 2.85 eV.", "Between 0.5 and 5 eV, a small sphere of it in water absorbs with its most prominent peak at 0.82 eV, where its cross-section for each volume is 54 μm² per μm³ and ε is −3.3 + 1.6i. The sphere's plasmon needs ε₁ near −3.5 and a small ε₂.", "The remaining notes are on the crystal's structure and ground state.", "The crystal's carriers and moments are those of holes in its anions' p bands. A functional without exact exchange spreads such holes too far, and so can a hybrid on the same symmetric structure. A real crystal would probably trap them, on single anions or in bonds between two, and not be a magnetic metal."]}, "run_times": {"this_property": ["r²SCAN single point with independent-particle optics (10 atoms, 8×8×8 k-mesh, 105 bands, k·p interpolation between the k-points, spin-polarised): 75 s on 4 vCPUs (Intel Xeon)."]}}